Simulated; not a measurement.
{"material": "amorphous Ge₂₃Te₆₀Se₁₇", "family": "selector and phase-change alloys", "design": {"base": "Te", "second": "Ge", "second_percent": 23, "third": "Se", "third_percent": 17, "fourth": null, "fourth_percent": 0}, "nominal_atomic_percent": {"Ge": 23.0, "Se": 17.0, "Te": 60.0}, "method": "One cell of this glass, which learned potentials quenched from the melt and DFT then relaxed. One cell's values scatter about the glass's. The melts were cooled under a load, which was chosen to bring six trial glasses near their measured densities. So fast a quench leaves more disorder than a real glass has, and the composition may really crystallise or unmix. VASP then calculated the cells in r²SCAN+rVV10 at one k-point, without spin. A cell counts as relaxed if no force is over 0.15 eV/Å. A learned potential proposes how the ions follow a strain or a field, and directions in which it slides are pinned. That can leave one cell's modulus a fifth too high. The moduli are Voigt's averages, an upper bound. Neighbours are counted within 0.4 Å of the sum of their covalent radii but not across four-membered rings, and their means are over the atoms. The mean bond length averages each kind of bond's median. The formation energy is from the elements' crystals and molecules, whose runs had their own cutoff and k-meshes, with no correction. The electrons' responses are plain r²SCAN's. The spectrum is of independent electrons on a finer mesh, with the empty bands raised by HSE06's shift. Tauc's line is fitted where α is 100,000 to 400,000 per cm. The index is at 1550 nm, from that spectrum alone. The index leaves out the defects' absorption, below the Tauc gap or under 0.25 eV in r²SCAN. A nearly gapless cell's index can be a fifth from the others'.", "check_against_measurements": {"summary": "Against measurements on chalcogenide films and glasses, this method's mean error, and its root-mean-square error in a change, were: density 3% low and 4% (32 cases, and 1 with no value); Young's modulus 14% low and 20% (32 cases); index 7% high and 11% (18 cases); dielectric constant κ 4% high and 24% (8 cases, and 2 with no value); Tauc gap 22% low and 29% (27 cases). Over amorphous materials of all sorts, they were 1% high and 2% for 50 bond lengths, and 1% high and 13% for 53 coordination numbers. Between like materials the Tauc gap did no better than predicting no change. There were too few cases to judge dielectric constant κ. No formation energy or thermal conductivity was compared.", "properties": {"density": {"bar": "met", "least_change_taken_as_resolved": "10%"}, "Young's modulus": {"bar": "missed, with an error in a change of 20%, against a bar of 13% and 44% for predicting no change", "least_change_taken_as_resolved": "22%"}, "refractive index": {"bar": "missed, with an error in a change of 11%, against a bar of 3.5% and 22% for predicting no change", "least_change_taken_as_resolved": "13%"}, "mean bond length": {"bar": "missed, with an error in a change of 2.7% among films, against a bar of 2% and 22% for predicting no change", "least_change_taken_as_resolved": "4%"}, "mean coordination number": {"bar": "missed, with an error in a change of 13% (15% among films), against a bar of 10% and 69% for predicting no change", "least_change_taken_as_resolved": "17%"}}, "failed": {"Tauc gap, between like materials": "an error in a change of 29%, against a bar of 9% and 24% for predicting no change"}}, "atoms_in_the_cell": {"Ge": 23, "Se": 17, "Te": 60}, "density_g_per_cm3": 5.173, "youngs_modulus_gpa": 18.64, "mean_coordination": 2.56, "mean_bond_length_angstrom": 2.63, "formation_energy_ev_per_atom": 0.013, "refractive_index": 4.079, "tauc_gap_ev": 0.819, "bulk_modulus_gpa": 14.388, "shear_modulus_gpa": 7.258, "hse06_gap_between_levels_at_gamma_ev": 0.361, "failures": ["It gave no response to a field. Its gap in r²SCAN is under 0.25 eV, which is too narrow for a finite field."], "structure_from_the_learned_potential": {"cubic_cell_side_angstrom": 14.989, "positions_angstrom": {"Ge": [[14.044, 12.698, 9.47], [3.029, 10.397, 7.52], [2.017, 4.241, 2.76], [9.727, 3.41, 8.257], [12.264, 14.488, 1.804], [7.341, 0.962, 7.214], [9.827, 14.355, 14.592], [4.852, 1.018, 13.018], [9.418, 10.919, 1.467], [6.865, 8.865, 0.368], [13.417, 13.247, 5.089], [8.945, 2.646, 4.478], [2.169, 14.045, 9.323], [3.019, 11.759, 12.016], [2.347, 13.17, 13.97], [4.2, 0.585, 6.835], [14.32, 11.135, 12.742], [12.091, 4.463, 5.927], [5.047, 2.52, 3.527], [3.107, 7.566, 9.448], [4.019, 7.145, 3.904], [3.636, 3.788, 10.929], [7.342, 8.707, 4.124]], "Se": [[2.511, 1.196, 8.362], [11.937, 2.846, 7.694], [5.625, 2.501, 6.609], [11.454, 13.963, 3.949], [5.915, 14.118, 7.752], [0.396, 14.384, 10.782], [10.694, 1.1, 0.993], [3.526, 12.443, 0.937], [5.096, 1.906, 10.812], [0.031, 12.747, 14.379], [2.887, 5.243, 4.764], [2.569, 0.561, 13.681], [8.889, 0.475, 5.509], [4.138, 13.152, 10.425], [8.507, 1.58, 9.187], [14.068, 0.018, 6.578], [3.268, 2.574, 1.689]], "Te": [[8.372, 11.566, 9.348], [14.898, 3.113, 3.841], [5.807, 3.071, 14.452], [13.632, 8.981, 14.037], [14.764, 0.347, 1.744], [4.58, 9.894, 13.01], [9.378, 9.684, 5.505], [12.311, 9.9, 9.782], [9.039, 9.872, 14.066], [4.77, 9.585, 9.356], [5.355, 14.846, 3.268], [12.657, 5.065, 13.263], [7.802, 11.693, 6.552], [13.602, 9.166, 5.35], [14.129, 2.691, 0.358], [1.402, 12.502, 7.372], [10.496, 5.005, 0.112], [1.618, 6.017, 0.909], [3.947, 5.201, 8.688], [7.902, 3.754, 12.58], [0.123, 5.429, 10.973], [4.323, 10.884, 5.294], [12.366, 6.765, 1.451], [13.625, 1.2, 13.028], [6.177, 13.732, 12.992], [1.041, 10.555, 10.841], [7.891, 6.959, 2.224], [7.422, 13.755, 0.464], [12.449, 7.682, 11.859], [8.467, 6.34, 13.464], [1.51, 8.239, 7.505], [13.332, 10.606, 2.768], [7.54, 2.903, 2.335], [8.276, 4.454, 6.284], [13.054, 7.555, 7.837], [9.655, 14.975, 12.078], [1.2, 2.917, 11.268], [14.55, 5.218, 5.665], [5.077, 6.426, 1.638], [11.238, 2.276, 12.21], [12.185, 12.198, 11.58], [11.345, 3.283, 3.719], [12.205, 14.366, 8.209], [10.726, 6.553, 6.671], [3.123, 9.976, 0.403], [6.817, 7.674, 11.102], [9.807, 5.143, 10.212], [11.618, 12.481, 0.192], [12.453, 11.399, 6.666], [4.068, 5.235, 13.071], [3.031, 14.832, 4.677], [0.347, 12.491, 3.517], [5.804, 7.416, 5.76], [9.302, 9.123, 10.003], [6.548, 10.616, 2.55], [2.486, 9.369, 3.846], [7.086, 5.583, 9.359], [0.154, 8.008, 2.196], [10.768, 8.738, 2.701], [2.162, 7.2, 11.964]]}}, "structure_relaxed_by_dft": {"cubic_cell_side_angstrom": 15.073, "positions_angstrom": {"Ge": [[14.079, 12.787, 9.535], [3.178, 10.501, 7.536], [1.942, 4.233, 2.92], [9.723, 3.346, 8.339], [12.375, 14.579, 1.843], [7.29, 0.973, 7.206], [9.906, 14.47, 14.676], [4.878, 0.925, 13.004], [9.5, 10.98, 1.573], [6.918, 8.914, 0.318], [13.466, 13.389, 5.197], [8.99, 2.714, 4.535], [2.119, 14.106, 9.339], [2.968, 11.86, 12.029], [2.32, 13.22, 14.021], [4.149, 0.591, 6.79], [14.371, 11.185, 12.799], [12.178, 4.427, 6.064], [5.004, 2.517, 3.483], [3.382, 7.743, 9.556], [4.159, 7.04, 3.999], [3.774, 3.786, 10.938], [7.355, 8.863, 4.098]], "Se": [[2.427, 1.151, 8.317], [11.941, 2.756, 7.788], [5.586, 2.527, 6.599], [11.565, 14.256, 4.04], [5.858, 14.191, 7.683], [0.353, 14.498, 10.818], [10.859, 1.128, 0.956], [3.464, 12.421, 0.917], [5.063, 1.788, 10.771], [15.057, 12.82, 14.414], [2.962, 5.168, 4.884], [2.634, 0.536, 13.813], [8.872, 0.515, 5.512], [4.1, 13.265, 10.447], [8.487, 1.497, 9.214], [14.129, 15.041, 6.811], [3.238, 2.793, 1.624]], "Te": [[8.577, 11.768, 9.137], [15.031, 2.968, 4.065], [5.963, 2.912, 14.36], [13.646, 9.12, 14.199], [14.894, 0.322, 1.745], [4.593, 10.01, 12.986], [9.451, 9.784, 5.412], [12.455, 9.866, 9.84], [9.069, 10.101, 14.217], [5.059, 9.74, 9.304], [5.274, 14.921, 3.158], [12.496, 5.139, 13.501], [7.769, 11.772, 6.445], [13.674, 9.315, 5.495], [14.254, 2.658, 0.347], [1.454, 12.489, 7.406], [10.394, 4.894, 0.291], [1.219, 5.972, 1.125], [4.117, 5.334, 8.741], [8.042, 3.653, 12.308], [0.436, 5.69, 10.78], [4.169, 10.946, 5.126], [12.54, 6.768, 1.49], [13.895, 1.406, 12.974], [6.225, 13.741, 13.117], [0.995, 10.593, 10.9], [8.054, 7.07, 2.266], [7.443, 14.139, 0.465], [12.268, 7.693, 12.22], [8.464, 6.01, 13.66], [1.722, 8.302, 7.624], [13.331, 10.798, 2.864], [7.588, 3.041, 2.43], [8.339, 4.487, 6.385], [13.269, 7.59, 7.857], [9.766, 15.004, 12.132], [1.267, 3.108, 11.135], [14.696, 5.048, 5.937], [5.32, 6.349, 1.776], [11.354, 2.203, 12.277], [12.234, 12.191, 11.578], [11.405, 3.356, 3.804], [12.131, 14.37, 8.266], [10.871, 6.566, 6.832], [3.047, 10.004, 0.208], [6.922, 7.817, 11.131], [9.842, 5.119, 10.261], [11.637, 12.538, 0.285], [12.295, 11.492, 6.682], [4.251, 5.08, 13.182], [2.964, 14.997, 4.609], [0.307, 12.585, 3.615], [5.92, 7.544, 5.819], [9.304, 9.302, 10.013], [6.48, 10.677, 2.439], [2.539, 9.166, 3.872], [7.085, 5.749, 9.314], [14.9, 7.986, 2.516], [10.873, 8.735, 2.704], [2.441, 7.259, 12.049]]}}, "run_times": ["melt and quench on a learned NEP in LAMMPS, and an anneal on PET-MAD-S 1.6, 6 runs (100 atoms): 1,023 to 1,561 s each on 4 vCPUs (AMD EPYC).", "r²SCAN+rVV10 relaxation in VASP, 6 runs (100 atoms): 924 to 3,063 s each on 16 vCPUs (AMD EPYC, Intel Xeon).", "r²SCAN response to a field in VASP, 2 runs (100 atoms): 3,524 to 11,043 s each on 16 vCPUs (AMD EPYC).", "r²SCAN+rVV10 force constants in VASP, 2 runs (100 atoms): 782 to 824 s each on 16 vCPUs (AMD EPYC).", "r²SCAN+rVV10 elastic constants in VASP, 6 runs (100 atoms): 967 to 1,757 s each on 16 vCPUs (AMD EPYC, Intel Xeon).", "HSE06 levels in VASP, 4 runs (100 atoms): 238 to 324 s each on 16 vCPUs (AMD EPYC).", "r²SCAN optical spectrum in VASP, 4 runs (100 atoms): 603 to 1,152 s each on 16 vCPUs (AMD EPYC).", "r²SCAN response to a field in VASP, with no result, 2 runs: 134 to 8,214 s each on 16 vCPUs (AMD EPYC)."]}